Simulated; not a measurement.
{"formula": "GaAsO4", "space_group": "P3_121", "property": "relaxed structure and ground state", "method": {"name": "optB88-vdW", "program": "VASP 6.6.1", "in_general": "The crystal is relaxed with density functional theory in VASP, a plane-wave PAW code, using optB88-vdW, a nonlocal van der Waals functional, with spin. DFT starts from a learned potential's guess (PET-MAD or PET-OMat) where that lies near the starting structure, and from the starting structure too where the guess goes far. A few collinear magnetic orders are tried wherever a moment survives, and the relaxation keeps the starting symmetry unless such an order lowers it. All this is at 0 K, for perfectly ordered crystals, without zero-point energy, spin–orbit coupling or a Hubbard U. VASP gives the energies, forces and stresses, and our own optimiser moves the atoms and the cell, with the stress corrected for the finite cutoff."}, "values": {"volume_Å3_per_atom": 13.77, "density_g_per_cm3": 4.19, "formation_energy_eV_per_atom": -1.592, "band_gap_eV": 3.16, "least_direct_gap_eV": 3.21, "magnetic_order": "none"}, "structure": {"cell": {"a": 4.983, "c": 11.532}, "sites": [["Ga", "3a", 0.4478, 0, "1/3"], ["As", "3b", 0.4454, 0, "5/6"], ["O", "6c", 0.0687, 0.6765, 0.2854], ["O", "6c", 0.0898, 0.6988, 0.7971]], "relaxed_in": "optB88-vdW", "starting_structure": "a measured one from the Crystallography Open Database", "before_relaxation": {"space_group": "P3_121", "cell": {"a": 4.993, "c": 11.366}, "sites": [["Ga", "3a", 0.4504, 0, "1/3"], ["As", "3b", 0.4499, 0, "5/6"], ["O", "6c", 0.091, 0.6915, 0.2859], ["O", "6c", 0.0955, 0.6965, 0.7912]]}}, "measured": ["Measured at 293 K: a = 4.993 Å and c = 11.366 Å (Revue de Chimie Minerale 20, 338, 1983; COD 1518033). The relaxed volume is 1.1% larger. In the measured cell, the relaxed fractional coordinates put every atom within 0.10 Å of its measured place."], "notes_on_the_results": {"notes": ["Relaxed GaAsO₄: space group P3_121, 18 atoms in the primitive cell, 13.77 Å³ per atom, 4.19 g/cm³", "Neighbours: Ga has 4 O (2 at 1.85 and 2 at 1.86 Å) [GaO₄ tetrahedron, angles 104 to 114°]. As has 4 O at 1.71 Å [AsO₄ tetrahedron, angles 106 to 114°]. O1 has 1 As at 1.71 Å and 1 Ga at 1.85 Å (As–O–Ga 127°). O2 has 1 As at 1.71 Å and 1 Ga at 1.86 Å (As–O–Ga 126°).", "Formation energy: −1.592 eV per atom, from α-Ga (space group Cmce), grey As (space group R-3m) and O₂ molecules.", "Magnetism: no moments survive from a start with parallel spins.", "Band gap (optB88-vdW): 3.16 eV, indirect, from M to Γ. The least direct gap is 3.21 eV, at Γ."]}, "run_times": {"this_calculation": ["VASP, optB88-vdW single point, 2 runs (18 atoms): 44 s (36 k-points, spin-polarised, light settings) and 61 s (72 k-points) on 32 vCPUs.", "The learned potential PET-OMat, finite-difference Hessian to precondition DFT's relaxation (18 atoms): 15 s on 4 vCPUs (Intel Xeon).", "VASP, optB88-vdW relaxation (18 atoms, 36 k-points, 4 steps): 4.2 min on 32 vCPUs (AMD EPYC).", "VASP, optB88-vdW single point with band energies, 2 runs (18 atoms, 50 k-points): 84 s (bands at 28 k-points) and 2.2 min (bands at 80 k-points) on 32 vCPUs.", "Together these used 5.1 vCPU-hours."]}}